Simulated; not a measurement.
{"formula": "K2Ca4Si8O21", "space_group": "P-1", "property": "spin–orbit splittings at the band edges", "method": {"name": "r²SCAN with spin–orbit coupling", "program": "dft", "known_error": "In our tests on 11 semiconductors with no atom heavier than tellurium, r²SCAN's split-off energies were typically 5% under the measured ones (in Carrier and Wei, arXiv:cond-mat/0403409), while its gaps are usually too narrow, and its spin splittings have had only one test against measurement (Sakano et al., arXiv:1205.3005)."}, "notes": ["The bands, and so the gap, were made self-consistent with spin–orbit coupling, with no atom moved.", "The crystal has an inversion, which with time reversal keeps every level twofold, so no band's spins are split.", "Coordinates of k are in the reciprocal axes of the conventional cell.", "The remaining notes are on the crystal's structure and ground state.", "The gap in r²SCAN is typically 20 to 30% too narrow, by our tests."], "values": {"r²SCAN_gap_without_the_coupling_eV": 5.29, "r²SCAN_gap_with_the_coupling_eV": 5.29, "valence_top_at": "near k = (0.12, 0.25, 0)", "conduction_bottom_at": "Γ", "valence_spin_splitting_meV": 0, "valence_spin_splitting_coefficient_α_eV_Å": 0, "conduction_spin_splitting_meV": 0, "conduction_spin_splitting_coefficient_α_eV_Å": 0}, "structure": {"cell": {"a": 6.804, "b": 7.098, "c": 11.222, "alpha": 96.68, "beta": 105.39, "gamma": 109.23}, "sites": [["K", "2i", 0.2399, 0.7107, 0.932], ["Ca", "2i", 0.1312, 0.2674, 0.4595], ["Ca", "2i", 0.1614, 0.7837, 0.3169], ["Si", "2i", 0.1643, 0.2011, 0.9713], ["Si", "2i", 0.3251, 0.0969, 0.7548], ["Si", "2i", 0.3707, 0.4715, 0.2432], ["Si", "2i", 0.4009, 0.7592, 0.6127], ["O", "1a", 0, 0, 0], ["O", "2i", 0.033, 0.3154, 0.8922], ["O", "2i", 0.1116, 0.0882, 0.6487], ["O", "2i", 0.1548, 0.4126, 0.2818], ["O", "2i", 0.1724, 0.6911, 0.5022], ["O", "2i", 0.3135, 0.1212, 0.8996], ["O", "2i", 0.348, 0.3463, 0.1057], ["O", "2i", 0.3763, 0.1239, 0.4138], ["O", "2i", 0.3826, 0.8919, 0.7382], ["O", "2i", 0.414, 0.5426, 0.6532], ["O", "2i", 0.4499, 0.7173, 0.2411]], "relaxed_in": "r²SCAN", "starting_structure": "a measured one from the Crystallography Open Database"}, "ground_state": {"method": "r²SCAN", "program": "dft", "energy_above_hull_meV_per_atom": 0, "magnetic_order": "none"}, "notes_on_the_results": {"notes": ["Without the coupling, neither edge is a threefold level that lies clear of the other bands, so no split-off energy is given."]}, "run_times": {"this_property": ["r²SCAN+SOC single point with band energies (35 atoms, 24 k-points, with a search for the band edges over many further k-points): 28 s on 16 vCPUs (AMD EPYC)."]}}